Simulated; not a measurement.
{"formula": "HfAuZn", "space_group": "P-62m", "property": "plasma frequency and Fermi velocity", "method": {"name": "r²SCAN", "program": "The DFT code and BoltzTraP2 26.3.1", "known_error": "In our tests on 28 metals, its plasma frequencies missed the measured ones by 13% in the median and were mostly too high, most of all in the magnets Fe and FeSn, at 1.7 and 2.6 times the measured."}, "notes": ["BoltzTraP2 interpolated the bands from 294 irreducible k-points. The sums over the Fermi surface are at 300 K, without spin–orbit coupling. The plasma frequency is Drude's, unscreened. All electrons are taken to have one mean free path λ, which isn't calculated. Correlations that make electrons heavier are left out."], "caution": "Some of these results are doubtful; see the notes after them.", "structure": {"cell": {"a": 7.248, "c": 3.511}, "sites": [["Hf", "3f", 0.3926, 0, 0], ["Au", "1a", 0, 0, 0], ["Au", "2d", "1/3", "2/3", 0.5], ["Zn", "3g", 0.7291, 0, 0.5]], "relaxed_in": "r²SCAN", "starting_structure": "a calculated one from the Open Quantum Materials Database"}, "values": {"plasma_frequency_eV": 2.93, "rms_fermi_velocity_1e5_m_per_s": 5.01, "resistivity_times_mean_free_path_1e-16_ohm_m2": 29.0, "lowest_plasma_frequency_eV": 0.56, "highest_plasma_frequency_eV": 5.01, "resistivity_times_mean_free_path_along_best_axis_1e-16_ohm_m2": 9.91, "resistivity_times_mean_free_path_along_worst_axis_1e-16_ohm_m2": 742}, "ground_state": {"method": "r²SCAN", "program": "dft", "energy_above_hull_meV_per_atom": 0, "magnetic_order": "none"}, "notes_on_the_results": {"notes": ["The plasma frequency is 0.56 eV in the ab plane and 5.01 along c, with a root mean square of 2.93. On their own k-mesh, these sums have 0.23 states per eV and atom at the Fermi level.", "The resistivity times λ is 742 × 10⁻¹⁶ Ω m² in the ab plane and 9.91 along c, with a harmonic mean of 29.0.", "Its free electrons move almost only along one direction. Such a metal often opens a gap by a Peierls distortion, which needs a larger cell or less symmetry than the relaxation allows."]}, "run_times": {"this_property": ["r²SCAN single point with band energies, 2 runs (9 atoms, 396 k-points): 25 s (bands at 56 k-points) and 34 s (bands at 120 k-points) on 4 vCPUs (AMD EPYC).", "r²SCAN single point with band energies, 3 runs (9 atoms, 396 k-points): from 22 s (bands at 294 k-points) to 37 s (bands at 320 k-points) on 16 vCPUs (AMD EPYC), summing to 82 s.", "BoltzTraP2, band interpolation and Boltzmann transport, 3 runs (9 atoms, 5 bands): from 3 s (120 irreducible k-points) to 5 s (294 irreducible k-points) on 4 vCPUs (AMD EPYC), summing to 12 s.", "Together these used 27 vCPU-minutes."]}}